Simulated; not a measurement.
{"formula": "CuMgScSe3", "space_group": "Cmcm", "property": "lattice thermal conductivity", "of": {"temperature_K": 600}, "method": {"name": "the phonons' Boltzmann equation with three-phonon, four-phonon and isotope scattering, and wave-like tunnelling between branches, on forces from r²SCAN", "program": "The DFT code, phono3py 4.13 and FourPhonon 1.3, with our own scripts for the force constants", "known_error": "In our tests near 300 K, some in PBEsol, crystals that were too anharmonic for this method or had imaginary modes came out at 0.3 to 4 times the measured value."}, "notes": ["The crystal is taken as perfectly ordered, and any mixing of its elements on one kind of site, as in a solid solution, would usually lower the conductivity, and greatly if their masses differ widely.", "An element's sites are numbered in the order in which the structure lists them.", "Wavevectors q are in the reciprocal axes of the conventional cell. After ≡ comes the shortest equivalent one.", "The remaining notes are on the crystal's structure and ground state.", "r²SCAN puts Cu's and Ag's filled d levels too high, so such a compound's gap is typically 0.6 to 1.1 eV too narrow, and can close."], "caution": "Some of these results are doubtful; see the notes after them.", "structure": {"cell": {"a": 3.745, "b": 12.621, "c": 10.273}, "sites": [["Cu", "4c", 0, 0.48, 0.25], ["Mg", "4c", 0, 0.7694, 0.25], ["Sc", "4a", 0, 0, 0], ["Se", "4c", 0, 0.103, 0.25], ["Se", "8f", 0, 0.3584, 0.0719]], "relaxed_in": "r²SCAN", "starting_structure": "a calculated one from the Open Quantum Materials Database"}, "values": {"conductivity_W_per_m_K": null}, "ground_state": {"method": "r²SCAN", "program": "dft", "energy_above_hull_meV_per_atom": 109, "magnetic_order": "none"}, "notes_on_the_results": {"notes": ["The conductivity isn't settled, since in displacements as large as thermal motion's at 600 K the cubic forces are 33.4% of the harmonic ones, and we trust force constants of the lattice at rest only up to 30%. The fitted force constants give no imaginary phonon.", "Its phonons' widths are on average 26.2% of their frequencies, counting none as over 100%, where we trust this perturbation theory only up to 8%. Without four-phonon scattering, whose calculated rates are unsure once they are so high, the mean width would be 17.2%. The solution itself came to 0.62 W/(m K), as a mean over directions. That and the figures below may be far off, and count as no values. In our tests, crystals that were too anharmonic mostly came out at 0.4 to 0.9 times their measured conductivities, but CuI at 4 times. The force constants were fitted to the forces in 118 randomly displaced supercells, with Born charges found by perturbation theory with r²SCAN.", "By direction, the solution came to 0.80 W/(m K) along a, 0.56 along b and 0.51 along c.", "The heat capacity is 2.02 MJ/(m³ K). In displacements as large as classical thermal motion's, the cubic forces are 33% of the harmonic ones. The strongest bonds set that figure, which says little of a loosely held atom. Over all the modes, most of which carry little heat, the phonons' widths are on average 26.2% of their frequencies, and would be 17.2% without four-phonon scattering. Four-phonon collisions make 22% of the scattering of those that carry the heat.", "Half of the heat is carried by phonons below 45 cm⁻¹, and nine tenths below 227, in a spectrum that reaches 299. Half is carried by free paths of over 1.7 nm, in modes that hold 1.2% of the heat capacity. Half is carried by phonons that are faster than 2.2 km/s, and half by those that live longer than 0.84 ps. These medians follow whichever modes still carry the heat, so more scattering can raise them.", "By frequency, in steps of 50 cm⁻¹ from zero, the shares of the heat are 54, 24, 5, 4, 6 and 7%. By branch, counted from the lowest at each wavevector, the first 6 carry 11, 26, 21, 5, 3 and 1%, and the other 30 together 32%.", "These are the 8 modes with the largest shares of the heat on this mesh of 750 wavevectors, each with its number of equivalent wavevectors, its frequency, speed and lifetime, and their joint share: branch 3 at q = (0, 1/5, 0), ×2, 24 cm⁻¹, 4.5 km/s, 10 ps, 5.6%; branch 2 at q = (0, 1/5, 0), ×2, 12 cm⁻¹, 2.1 km/s, 28 ps, 3.2%; branch 3 at q = (1/15, 0, 0), ×2, 31 cm⁻¹, 4.9 km/s, 4.0 ps, 3.0%; branch 2 at q = (1/15, 1/5, 0), ×4, 22 cm⁻¹, 3.2 km/s, 5.3 ps, 2.8%; branch 2 at q = (0, 0, 1/5), ×2, 14 cm⁻¹, 2.2 km/s, 13 ps, 2.2%; branch 2 at q = (1/15, 1/5, 1/5), ×8, 28 cm⁻¹, 2.8 km/s, 2.9 ps, 2.1%; branch 2 at q = (0, 1/5, 1/5), ×4, 21 cm⁻¹, 2.4 km/s, 6.6 ps, 2.0%; branch 3 at q = (0, 1/5, 1/5), ×4, 35 cm⁻¹, 3.8 km/s, 2.3 ps, 1.8%. The modes nearest Γ also stand for the longer waves that the mesh misses, so their shares, and those of the lowest frequencies, depend on the mesh. The four-phonon rates are sampled at random, so the lifetime and share of a mode that is scattered mostly that way can be far off.", "It would be 15% higher without four-phonon scattering, the same with one isotope of each element, and the same by relaxation times, which treat every collision as resisting the flow. Tunnelling between modes gives 56% of it, or 0.35 W/(m K), which is left out of the shares of the heat above. Our own correction for the longest sound waves, which phono3py's mesh samples poorly, gives 5% of the conductivity. In grains of 100 nm, whose walls scatter every phonon, it is 0.60 W/(m K), or 97% as much. That includes 0.35 W/(m K) of tunnelling, which was calculated again with the walls' scattering added to the modes' widths. Of the heat in those grains, tunnelling aside, half is carried below 49 cm⁻¹ and nine tenths below 230, and the lowest three branches carry 55%. With tunnelling, the conductivity within such a grain is 0.79 W/(m K) along a, 0.52 along b and 0.50 along c. Tunnelling isn't calculated again for the mean values without four-phonon scattering and with one isotope of each element, but is held at 0.35 W/(m K).", "By the fitted force constants, the lowest optical mode at Γ is 42 cm⁻¹, moving the atoms mostly along a, with 85% of its kinetic energy on Se (85% on Se2) and 15% on Sc; and the lowest mode of the waves that double the cell, at the zone-boundary point q = (1, 0, 0) ≡ (0, 1, 0), is 18 cm⁻¹, moving the atoms mostly along a, with 74% of its kinetic energy on Se (55% on Se2 and 20% on Se1) and 16% on Sc. Under 40 cm⁻¹ the fit can be off by tens of cm⁻¹, and can hide a weak instability. A mode can be low because its atoms are heavy, so these shares needn't show which atom is held most loosely.", "At 600 K its phonons are strongly damped. Heat then also shifts their frequencies, which is left out, and can change the value by a third or more.", "A separate calculation of its harmonic spectrum, by frozen waves, found no imaginary mode at its own wavevectors."]}, "run_times": {"this_property": ["Drawing of randomly displaced supercells: 2 s on 4 vCPUs (Intel Xeon).", "r²SCAN single point, 104 runs: from 9 s (36 atoms, 12 k-points) to 69 s (60 atoms, 24 k-points) on 16 vCPUs, summing to 33 min.", "r²SCAN single point, 18 runs (36 atoms): from 28 s (2×2×2 k-mesh) to 39 s (10 k-points) on 4 vCPUs (Intel Xeon), summing to 9.7 min.", "r²SCAN DFPT permittivity and Born charges with their ground state (12 atoms, 96 k-points, 324-point k-mesh for the density and further k-points of its own for the field's response): 2.4 min on 16 vCPUs (Intel Xeon).", "phono3py and FourPhonon, phonon Boltzmann transport with three-phonon scattering and randomly sampled four-phonon processes, after a fit of force constants to given forces (12 atoms, 750 three-phonon q-points): 3.7 min on 16 vCPUs (AMD EPYC).", "Together these used 11 vCPU-hours."]}}